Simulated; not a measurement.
{"formula": "NaMo6Br13", "space_group": "P-1", "property": "relaxed structure and formation energy", "method": {"name": "r²SCAN+U+rVV10 (U = 2.7 eV on Mo)", "program": "dft", "known_error": "On oxides and halides with a U in our tests, it missed measured formation enthalpies by 0.03 eV per atom and volumes by 2% on average. Its competing phases and elements may have used any of our builds. Put on one zero, their energies agreed within 0.13 meV per atom in nine of ten, but about one magnetic run in fifty ended in another state."}, "notes": ["The hull is built from a list of measured and predicted phases of these elements, in the same method. Most of those were relaxed by a learned potential and then loosely by DFT, which in a few left the potential's cell as it was.", "The energies of the metals with a U, and of O₂, F₂ and Cl₂, each have a shift that is fitted to measured formation enthalpies.", "A label such as Mo1 counts that element's sites, in the structure's order.", "The formation energy is relative to bcc Na, Mo's fitted energy and solid Br₂.", "Our list of phases has no other structure of this formula, so none was compared.", "r²SCAN+U+rVV10 can choose the wrong magnetic order, or give one to a crystal that really has none.", "A U can give moments to a compound with one d electron that really has none, as it does the metal SrVO₃, and VO₂, whose ions really pair."], "caution": "Some of these results are doubtful; see the notes after them.", "structure": {"cell": {"a": 9.303, "b": 9.433, "c": 14.582, "alpha": 96.79, "beta": 100.97, "gamma": 115.52}, "sites": [["Na", "2i", 0.0087, 0.2619, 0.227], ["Mo", "2i", 0.3026, 0.4924, 0.9386], ["Mo", "2i", 0.3137, 0.8822, 0.5401], ["Mo", "2i", 0.3708, 0.0429, 0.4046], ["Mo", "2i", 0.3991, 0.2767, 0.9752], ["Mo", "2i", 0.4448, 0.508, 0.1157], ["Mo", "2i", 0.4573, 0.8141, 0.4155], ["Br", "2i", 0.0288, 0.489, 0.8586], ["Br", "2i", 0.0495, 0.7103, 0.5914], ["Br", "2i", 0.1435, 0.7405, 0.3645], ["Br", "2i", 0.1449, 0.2728, 0.0291], ["Br", "2i", 0.1851, 0.0795, 0.2617], ["Br", "2i", 0.2296, 0.1161, 0.5298], ["Br", "2i", 0.2549, 0.262, 0.7972], ["Br", "2i", 0.2608, 0.9649, 0.9348], ["Br", "2i", 0.3444, 0.7174, 0.076], ["Br", "2i", 0.3786, 0.5343, 0.2909], ["Br", "2i", 0.4025, 0.6523, 0.5509], ["Br", "2i", 0.4602, 0.7077, 0.8466], ["Br", "2i", 0.4785, 0.0217, 0.7174]], "relaxed_in": "r²SCAN+U+rVV10 (U = 2.7 eV on Mo)", "before_relaxation": {"source": "a measured one from the Crystallography Open Database", "space_group": "P-1", "cell": {"a": 9.299, "b": 9.443, "c": 14.48, "alpha": 96.55, "beta": 101.42, "gamma": 115.32}, "sites": [["Na", "2i", 0.0018, 0.258, 0.2285], ["Mo", "2i", 0.3011, 0.4931, 0.9384], ["Mo", "2i", 0.3134, 0.8814, 0.5394], ["Mo", "2i", 0.3702, 0.0424, 0.4031], ["Mo", "2i", 0.398, 0.2764, 0.9761], ["Mo", "2i", 0.4474, 0.5101, 0.1176], ["Mo", "2i", 0.4593, 0.8146, 0.4151], ["Br", "2i", 0.0267, 0.4903, 0.8586], ["Br", "2i", 0.049, 0.7087, 0.5883], ["Br", "2i", 0.1491, 0.7438, 0.3631], ["Br", "2i", 0.151, 0.2794, 0.0308], ["Br", "2i", 0.1848, 0.0801, 0.2588], ["Br", "2i", 0.2302, 0.1117, 0.5276], ["Br", "2i", 0.2538, 0.264, 0.7993], ["Br", "2i", 0.2589, 0.966, 0.9386], ["Br", "2i", 0.3495, 0.7177, 0.0758], ["Br", "2i", 0.3859, 0.5377, 0.2932], ["Br", "2i", 0.4056, 0.6576, 0.5508], ["Br", "2i", 0.4568, 0.7034, 0.8463], ["Br", "2i", 0.4794, 0.0208, 0.7164]]}}, "values": {"formation_energy_eV_per_atom": -0.618, "energy_above_hull_meV_per_atom": 278, "band_gap_eV": 2.71, "gap_is_direct": false, "least_direct_gap_eV": 2.73, "density_g_per_cm3": 4.92, "volume_Å3_per_atom": 27.61, "magnetic_order": "ferrimagnetic", "kind_of_order_is_decided_in_this_method": true, "net_moment_μB_per_formula_unit": 0.0, "dimensions_of_bonding": 3, "is_polar": false, "nearest_neighbours_Å": {"Mo–Br": 2.58, "Na–Br": 2.81}, "neighbours": {"Na": "6 Br at 2.81 to 3.36 Å [NaBr₆ octahedron, uneven bonds, angles 71 to 119°]", "Mo1, Mo2, Mo3 and Mo4": "5 Br at 2.58 to 2.65 Å and 4 Mo at 2.61 to 2.64 Å", "Mo5 and Mo6": "5 Br at 2.60 to 2.75 Å and 4 Mo at 2.61 to 2.64 Å", "Br1, Br2, Br5 and Br8": "1 Mo at 2.58 to 2.60 Å and 1 Na at 2.81 to 2.90 Å", "Br3, Br7, Br12 and Br13": "3 Mo at 2.58 to 2.64 Å", "Br4": "3 Mo (1 at 2.62 and 2 at 2.64 Å) and 1 Na at 3.36 Å", "Br6 and Br11": "3 Mo at 2.63 to 2.65 Å", "Br9": "3 Mo (1 at 2.58, 1 at 2.60 and 1 at 2.61 Å)", "Br10": "2 Mo at 2.74 and 2.75 Å (126° apart) and 1 Na at 3.15 Å"}, "lowest_mixture_of_other_formulas": [{"formula": "MoBr3", "space_group": "R-3", "share_of_atoms": 0.8, "formation_energy_eV_per_atom": -0.895, "structure_is_by_analogy": true}, {"formula": "NaBr", "space_group": "Fm-3m", "share_of_atoms": 0.1, "formation_energy_eV_per_atom": -1.8, "structure_is_from": "the Materials Project"}, {"formula": "Mo", "share_of_atoms": 0.1}], "energy_above_that_mixture_meV_per_atom": 278}, "measured": ["Measured at an unlisted temperature: a = 9.299 Å, b = 9.443 Å, c = 14.480 Å, α = 96.55°, β = 101.42° and γ = 115.32° (Wang et al., Solid State Sciences 5, 573, 2003; COD 1536231). The relaxed volume is 0.6% larger. In the measured cell, the relaxed fractional coordinates put every atom within 0.07 Å of its measured place.", "Measured: volume 27.45 Å³/atom (diffraction)."], "notes_on_the_results": {"notes": ["DFT reaches this structure both by itself and after a learned potential has taken the relaxation's first steps. No distortion of lower symmetry was looked for, except any that an order of spins or orbitals brings, so the crystal may be unstable against one.", "Through its 6 Br, Na shares an edge with 1 Mo, and corners with 7 Mo. Through its 5 Br, each Mo shares edges with 0 to 1 Na and 4 Mo, and corners with 0 to 2 Na and 0 to 1 Mo (Mo–Br–Mo 126°).", "The lowest calculated mixture of competing phases rests on the fitted energy of Mo, with which that metal's compounds are usually off by 0.1 eV for each of its atoms, and seldom by over 0.3. Alloys and other metal-rich compounds of Mo are left out in r²SCAN+U+rVV10, and one of them might lower the mixture.", "Occupations of the d shells' natural orbitals, out of 1 for each spin, with U = 2.7 eV on Mo: Mo1, 0.69, 0.60, 0.59, 0.38, 0.28 in both spins; Mo2, majority 0.77, 0.66, 0.65, 0.40, 0.29 and minority 0.59, 0.54, 0.52, 0.37, 0.28; Mo3, majority 0.73, 0.66, 0.59, 0.38, 0.28 and minority 0.66, 0.59, 0.55, 0.37, 0.27; Mo4, 0.70, 0.60, 0.59, 0.38, 0.28 in both spins. Other sites are left out.", "The band gap is indirect, from a point near k = (0.25, 0.41, −0.27) to the zone-boundary point k = (0.5, 0, 0). At their nearest, the two edges' k-points lie 0.30 Å⁻¹ apart. Both edges of the gap belong to the spin of the negative moments. The least direct gap within one spin lies at a point near k = (0.28, 0.01, 0.03). Here k is in the reciprocal axes of the conventional cell.", "A U works against bonds between atoms of Mo or W, and favours moments in their place. In our tests on real crystals that kept such bonds, the U raised the energies above the hull of four oxides of the type A₂Mo₃O₈ by 90 to 125 meV per atom, but those of two other oxides by under 40. There are such bonds in this crystal, whose energy above the hull may therefore be much too high, unless the competing phases have them too.", "The gap in r²SCAN+U+rVV10 may be too narrow, but a U on Mo or W can also open a gap in a crystal that is really a metal."]}, "run_times": {"relaxation_and_ground_state": ["The learned potential PET-MAD, first guess at the structure, which DFT may not use (40 atoms): 15 s on 4 vCPUs (Intel Xeon).", "r²SCAN+U+rVV10 single point, 53 runs: from 11 s (40 atoms, 12 k-points, light settings) to 9.1 min (80 atoms, 24 k-points, spin-polarised) on 16 vCPUs, summing to 67 min.", "r²SCAN+U+rVV10 relaxation, 3 runs (40 atoms): from 21 s (8 k-points, 5 steps) to 4.4 min (12 k-points, spin-polarised, 11 steps) on 16 vCPUs (AMD EPYC), summing to 5.1 min.", "r²SCAN+U+rVV10 single point, 6 runs (40 atoms, 12 k-points, spin-polarised): from 2.3 min to 5.5 min (both of those: light settings) on 16 vCPUs (AMD EPYC), summing to 28 min.", "r²SCAN+U+rVV10 single point with band energies, 3 runs (40 atoms, 48 k-points, spin-polarised): from 2.9 min (bands at 15 k-points) to 4.4 min (bands at 97 k-points) on 16 vCPUs (AMD EPYC), summing to 11 min.", "Together these used 30 vCPU-hours."]}}